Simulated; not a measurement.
{"formula": "ZrFe2SiP", "space_group": "I4mm", "property": "Bader charges", "method": {"name": "r²SCAN, with Bader's analysis of the density", "program": "our DFT code", "known_error": "In our tests on over 100 crystals, our DFT code's and VASP's mean charges of an element differed by 0.01 e in the median, and by about 0.3 e at most, in perchlorates, where our DFT code's match a calculation with all the electrons."}, "notes": ["A Bader charge is not an oxidation state: in a salt it's usually smaller, and in an alloy it also counts how the atoms share the space.", "Our own script averages the atoms' charges, and gives any maximum of the density on a bond between two like atoms of a non-metal or metalloid to those atoms.", "Electrons between the atoms, as in an electride, count as an atom's unless the density has a maximum there.", "The remaining notes are on the crystal's structure and ground state.", "r²SCAN puts the magnetic metals Cr, Fe and Co too low in energy beside many of their compounds, so one that has been made can seem unstable, most of all where that element is among its competing phases."], "caution": "The crystal's structure or ground state is in some doubt; see the notes after the results.", "values": {"mean_charges_e": {"Zr": 1.73, "Fe": -0.29, "Si": 0.07, "P": -1.22}, "mean_basin_volumes_Å3": {"Zr": 13.4, "Fe": 11.7, "Si": 12.8, "P": 16.1}}, "structure": {"cell": {"a": 3.78, "c": 9.203}, "sites": [["Zr", "2a", 0, 0, 0], ["Fe", "4b", 0, 0.5, 0.2457], ["Si", "2a", 0, 0, 0.3739], ["P", "2a", 0, 0, 0.6293]], "relaxed_in": "r²SCAN", "starting_structure": "a calculated one from the Open Quantum Materials Database"}, "ground_state": {"method": "r²SCAN", "program": "our DFT code", "energy_above_hull_meV_per_atom": 79, "magnetic_order": "antiferromagnetic"}, "notes_on_the_results": {"notes": ["The remaining notes are on the crystal's structure and ground state.", "DFT often gives a metal weak moments that the real one lacks, so this one's may not be real."]}, "run_times": {"this_property": ["Our DFT code, r²SCAN single point with Bader charges (10 atoms, 648 k-points, spin-polarised): 2.4 min on 4 vCPUs (AMD EPYC)."]}}